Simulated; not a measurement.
{"step": "Mo(CH2CHCH2)Cp(CO)2* → MoCp(CO)2* + CH2CHCH2*", "abbreviations": {"Cp": "cyclopentadienyl, C5H5"}, "face": "Mo(111)", "about": "Part of a network of reactions for the thermal atomic layer deposition of Mo on itself. The slab was cut from the crystal at rev-vdW-DF2's lattice (a = 3.149 Å), and is 9.7 Å thick, with its lowest 50% of atoms held. In rev-vdW-DF2 its surface energy is 8% above that of the lowest face that was tried, (110). In rev-vdW-DF2's tests of this slab with Cl, CO and an adatom, a finer k-mesh than the energies' moved an energy of adsorption by up to 0.03 eV (1.5%), a wider cell (where the site was the same) by 0.010 eV (0.6%), and more held layers by 0.06 eV (3.7%), where the percentages are of those energies' mean size.", "method": "Plane-wave PAW DFT in our DFT code. rev-vdW-DF2 made the structures and vibrations, from starts that learned potentials proposed, and r²SCAN+rVV10, optB88-vdW and RPBE are single points on those structures. optB88-vdW is close kin to rev-vdW-DF2, so their agreement shows little, and RPBE has no dispersion, so it binds large fragments too weakly. A star marks what is adsorbed. Each fragment is alone in its cell on a clean face, where a film that grows is crowded and rough. Energies are electronic, with no zero-point energy unless they say so. The slab is Mo108, with its lowest 54 atoms held, in a cell of 1.55 nm² by 27.5 Å, with a dipole correction. Its k-mesh is 2×2 shifted for structures and 2×2 shifted for energies, which are extrapolated from a Gaussian smearing of 0.2 eV. Each energy had a search for lower electronic states. rev-vdW-DF2's also tested for a magnet, and the other methods have spin only where it found one. Wavenumbers are with the slab held still, so by the reduced mass the stretch of a bond to one of its atoms is too low, by up to about half where that atom is much the lighter. Reactants and products are each at their lowest found, and apart, from runs that aren't among those timed here. For a metal complex that any cycle doses, a whole silane, H2, O2, O3 and N2O, that is only among the forms in which it lands from the gas. Free molecules and solids were relaxed in rev-vdW-DF2 too, in cells and meshes of their own, and each method has one cutoff for them and the slab. Atoms count as bonded within 1.22 times the sum of their covalent radii plus 0.1 Å, and hollows of different stacking aren't told apart.", "search": "The learned potential PET-MAD began 32 scans, and refined the lowest, which it also tried at 24 other places. Another learned potential climbed from 32 copies of the lowest tops. A second search began from a low pose of Mo(CH2CHCH2)Cp(CO)2* that DFT had relaxed. DFT tried 2 of the lowest paths, and a lower one may exist. Moves between sites and conformers are taken to be faster than the step. One calculator jumped between all these structures, which is the likely cause of any warning on its trajectory's energy.", "known_errors": ["Against 15 barriers of small molecules on Ru, Rh, Ir and NiAl, derived from measurements (three are those of functionals that match molecular beams, one of them RPBE), the mean absolute error was 0.41 eV (46% of the mean size) in rev-vdW-DF2, 0.50 (55%) in r²SCAN+rVV10, 0.35 (39%) in optB88-vdW and 0.16 (18%) in RPBE. On average rev-vdW-DF2 put the 7 from the gas 0.56 eV (77%) too low, the 5 splittings on the surface 0.29 eV (31%) too low and the 3 recombinations 0.28 eV (22%) too high. In rev-vdW-DF2, 29 differences between them of over 0.2 eV (0.87 on average) were 58% off, and 86% had the right sign. So rev-vdW-DF2 missed our pass mark (0.2 eV and 25%, with differences under 50% off and 85% right in sign). RPBE met it. Trends between faces are barely tested. No measured case had a halogen, a precursor or a large ligand, or was on Mo or a silicide.", "In all 26 whole reactions that were checked against tabulated enthalpies (of metal halides, carbonyls and RuO₄), all four methods put the way from the gaseous precursor to the film too far uphill, by a mean 1.6 to 1.9 eV a molecule (47% to 57% of the mean size). Their spread doesn't show this error, and how it's shared among the steps is unknown.", "A random 162 steps were searched again on PET-MAD alone, about three times as hard and from another seed. In rev-vdW-DF2 its top was over 0.1 eV lower (about 14% of a typical barrier) in 24, and that much higher in 11. Only 10 of the lower ones were converged saddles that lead to the products, and those were at most 0.5 eV lower.", "As a test of the program alone, VASP made r²SCAN+rVV10 single points on the same structures for 1099 steps of smaller fragments without spin. Its barriers differed from our DFT code's by a mean 0.004 eV (0.6% of their mean size), and by at most 0.03."], "outcome": "The top is a saddle that was converged on DFT's forces, with a negative curvature along its mode. DFT relaxations from its two sides gave the structures before and after it. Those could stop at 0.05 eV/Å, so either may be a shelf and no true minimum.", "top_above_the_reactants_eV": {"rev-vdW-DF2": 1.39, "r²SCAN+rVV10": 1.54, "optB88-vdW": 1.3, "RPBE": 1.25, "range": "0.29 eV, 21% of their mean size (0.24 eV without RPBE)"}, "top_above_the_free_molecule_eV": {"rev-vdW-DF2": -3.59, "r²SCAN+rVV10": -4.06, "optB88-vdW": -3.42, "RPBE": -1.0, "range": "3.06 eV, 101% of their mean size (0.64 eV without RPBE)", "signs": "agree"}, "reaction_energy_eV": {"rev-vdW-DF2": -0.53, "r²SCAN+rVV10": -0.6, "optB88-vdW": -0.45, "RPBE": -0.34, "range": "0.26 eV, 54% of their mean size (0.15 eV without RPBE)", "signs": "agree"}, "rates": {"about": "By transition-state theory, at kT/h over the highest in free energy of the top and the two sides, with no tunnelling, diffusion or count of equivalent paths. Where two fragments meet, a constant is per site, and is to be multiplied by both coverages. The adsorbate's atoms vibrate harmonically on a rigid slab, with imaginary modes and those under 50 cm⁻¹ raised to that, which understates the entropy of what is loosely bound.", "°C": [200, 300, 400], "forward": {"rev-vdW-DF2_zero_point_change_to_the_top_eV": -0.05, "rev-vdW-DF2_prefactor_over_the_top_at_300_°C_per_s": "3.1e+13", "log10_rate_constant_per_s": {"rev-vdW-DF2": [-0.8, 1.7, 3.5], "r²SCAN+rVV10": [-2.4, 0.4, 2.4], "optB88-vdW": [0.1, 2.5, 4.2], "RPBE": [0.6, 2.9, 4.6], "range": [3.0, 2.5, 2.2], "range_without_RPBE": [2.5, 2.1, 1.8]}}, "backward": {"rev-vdW-DF2_zero_point_change_to_the_top_eV": 0.07, "rev-vdW-DF2_prefactor_over_the_top_at_300_°C_per_s": "1.3e+14", "log10_rate_constant_per_s": {"rev-vdW-DF2": [-7.0, -3.3, -0.7], "r²SCAN+rVV10": [-9.4, -5.3, -2.4], "optB88-vdW": [-5.4, -2.0, 0.4], "RPBE": [-3.6, -0.5, 1.7], "range": [5.8, 4.8, 4.1], "range_without_RPBE": [4.0, 3.3, 2.8]}}, "from_the_gas": {"about": "Of an ideal gas that is trapped at every collision, and then either leaves or takes this step, on 15 sites a nm².", "collisions_per_site_and_s_at_10_Pa": [5000.0, 4600.0, 4200.0], "log10_chance_per_collision": {"rev-vdW-DF2": [0.0, 0.0, 0.0], "r²SCAN+rVV10": [0.0, 0.0, 0.0], "optB88-vdW": [0.0, 0.0, 0.0], "RPBE": [0.0, 0.0, 0.0], "range": [0.0, 0.0, 0.0], "range_without_RPBE": [0.0, 0.0, 0.0]}}}, "in_rev-vdW-DF2": {"apart": {"Mo(CH2CHCH2)Cp(CO)2*": "Mo to 4 Mo; C to 1 Mo; C to 2 Mo (×3); C to 4 Mo; O to 2 Mo; O to 1 Mo", "MoCp(CO)2*": "Mo to 7 Mo; C to 1 Mo (×2); C to 2 Mo (×4); O to 2 Mo (×2)", "CH2CHCH2*": "C to 1 Mo; C to 2 Mo (×2)"}, "along_the_path": {"before": {"eV_against_the_top_on_the_structures_mesh": -0.05, "parting_Mo1–C7_Å": 2.48, "bonded": "Mo to 4 Mo; C to 2 Mo (×2); C to 1 Mo (×3); C to 4 Mo; O to 2 Mo"}, "top": {"eV_against_the_top_on_the_structures_mesh": 0.0, "parting_Mo1–C7_Å": 2.65, "bonded": "Mo to 4 Mo; C to 2 Mo (×2); C to 1 Mo (×3); C to 4 Mo; O to 2 Mo"}, "after": {"eV_against_the_top_on_the_structures_mesh": -1.3, "parting_Mo1–C7_Å": 5.06, "bonded": "Mo to 4 Mo; C to 2 Mo (×2); C to 1 Mo (×2); C to 4 Mo; O to 2 Mo"}}, "at_the_top": {"bonds_to_the_slab_Å": {"Mo1–Mo(s)": [2.7, 2.94, 3.0, 3.18], "C2–Mo(s)": [2.21, 2.5], "C5–Mo(s)": [2.31, 2.39], "C7–Mo(s)": [2.27], "C16–Mo(s)": [2.51], "C20–Mo(s)": [2.32], "C22–Mo(s)": [2.26, 2.27, 2.28, 2.5], "O23–Mo(s)": [2.15, 2.5]}, "own_bonds_Å": {"C2–C5": 1.48, "Mo1–C7": 2.65, "C5–C7": 1.5, "Mo1–C10": 2.39, "Mo1–C12": 2.38, "C10–C12": 1.42, "Mo1–C14": 2.34, "C12–C14": 1.43, "Mo1–C16": 2.32, "C14–C16": 1.44, "Mo1–C18": 2.37, "C10–C18": 1.41, "C16–C18": 1.44, "Mo1–C20": 1.97, "C20–O21": 1.19, "Mo1–C22": 2.23, "C22–O23": 1.4}, "bader_charge_e": -2.31, "bader_charges_e": {"Mo1": 1.06, "C2": -0.35, "C5": -0.27, "C7": -0.36, "C10": -0.09, "C12": -0.12, "C14": -0.14, "C16": -0.25, "C18": -0.11, "C20": 0.52, "O21": -1.11, "C22": -0.33, "O23": -1.06}, "work_function_eV": {"clean": 4.27, "with_it": 3.85}, "d_band_centre_of_the_bonded_atoms_when_clean_eV": -0.15, "largest_move_of_a_slab_atom_Å": 0.25, "wavenumbers_cm-1": "78i 60 65 76 84 91 106 122 125 145 156 221 249 298 307 313 332 357 369 398 421 436 448 453 470 500 574 581 593 614 758 775 796 801 812 820 832 844 890 899 916 968 970 1014 1027 1038 1054 1095 1107 1146 1225 1301 1313 1346 1350 1357 1399 1406 1742 2626 2720 2847 2954 2983 3064 3127 3134 3143 3154", "structure_Å": "Mo1 0.00 0.00 1.92; C2 -5.02 0.47 1.47; H3 -6.02 0.20 1.85; H4 -4.74 1.44 1.98; C5 -3.99 -0.59 1.63; H6 -4.39 -1.55 1.98; C7 -2.63 -0.25 2.18; H8 -2.56 0.83 2.33; H9 -2.47 -0.81 3.10; C10 0.90 -0.16 4.13; H11 0.93 0.70 4.79; C12 -0.16 -1.10 4.02; H13 -1.07 -1.08 4.63; C14 0.16 -2.06 3.02; H15 -0.42 -2.92 2.71; C16 1.46 -1.71 2.50; H17 2.10 -2.43 1.92; C18 1.91 -0.53 3.21; H19 2.85 -0.02 3.04; C20 -0.35 1.89 2.38; O21 -0.45 2.95 2.90; C22 1.50 0.99 0.60; O23 2.28 2.03 1.10; Mo(s) -0.28 -0.11 -0.77; Mo(s) 1.97 -1.18 0.09; Mo(s) -0.22 2.38 0.12; Mo(s) -2.33 -1.32 0.20; Mo(s) -4.62 -0.11 -0.63; Mo(s) -4.73 2.51 0.07; Mo(s) 1.98 1.20 -1.60; Mo(s) 1.99 3.79 -0.65; Mo(s) 4.12 2.36 0.04"}}, "notes": ["Whatever has over nine atoms other than H is in a wider cell than the rest. Each energy is taken against its own cell's clean slab."], "run_times": ["a search for a fragment's poses with the learned potential PET-MAD (131 atoms): 2,423 s on 16 vCPUs (AMD EPYC).", "a search for a step's saddles with the learned potential PET-MAD, 2 runs (131 atoms): 3,651 to 4,037 s each on 16 vCPUs (Intel Xeon).", "rev-vdW-DF2 search for a saddle and its ends in our DFT code, with the learned potential PET-MAD choosing the steps, 2 runs (131 atoms): 2,979 to 7,073 s each on 16 vCPUs (AMD EPYC).", "rev-vdW-DF2 relaxation of a slab in our DFT code (108 atoms): 110 s on 16 vCPUs (AMD EPYC).", "rev-vdW-DF2 single point on a slab in our DFT code, with a search for lower electronic states, 3 runs (108 to 131 atoms): 54 to 1,018 s each on 16 vCPUs (AMD EPYC).", "r²SCAN+rVV10 single point on a slab in our DFT code, with a search for lower electronic states, 2 runs (108 to 131 atoms): 330 to 429 s each on 16 vCPUs (AMD EPYC, Intel Xeon).", "optB88-vdW single point on a slab in our DFT code, with a search for lower electronic states, 2 runs (108 to 131 atoms): 64 to 160 s each on 16 vCPUs (AMD EPYC).", "RPBE single point on a slab in our DFT code, with a search for lower electronic states, 2 runs (108 to 131 atoms): 70 to 194 s each on 16 vCPUs (AMD EPYC, Intel Xeon).", "searches for saddles and their ends with a learned potential, and not DFT (131 atoms): 63 s on one shared H100.", "rev-vdW-DF2 force constants of an adsorbate by finite differences in our DFT code, 4 runs (131 atoms): 1,444 to 2,855 s each on 16 vCPUs (AMD EPYC, Intel Xeon)."]}